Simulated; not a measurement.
{"formula": "Hf3Zr5N8", "space_group": "R-3m", "property": "orbital make-up of the electronic states", "method": {"name": "r²SCAN, with Löwdin's projections of the states", "program": "our DFT code", "known_error": "In our tests on 61 crystals, our DFT code and VASP agreed within 0.05 eV on a centre and 1 point on a share nine times in ten, but another choice of orbitals often changes a share by 10 to 60% of itself, and typically moves a centre by 0.1 eV, or by 0.3 for an early metal's d and 0.7 for a metal's p."}, "notes": ["Our DFT code projects the states on free atoms' orbitals, made orthogonal by Löwdin's method, and our own script averages over energy, so counts and shares are approximate.", "A shell's centre is the mean energy of the middle 80% of its filled states, over all its element's atoms, and its marks are the means around their 10% and 90% points. Its count includes its share of the bonds, so a formally empty shell has one too.", "What a shell has below the lowest energy that is counted, as in the 2s bands of N, O and F, is left out, so its count can be short.", "Energies are from the Fermi level, and states are counted down to −12 eV. A shell may have gaps between its marks, so its centre is a mean and needn't be a level. Weight in a distant band can pull a mark far out, and the centre too.", "Densities of states are of both spins, and are converged to about 5%, except beside narrow peaks and in dips. Those at the Fermi level are averaged over about 0.1 eV, so beside a steep edge they take in its tail.", "The rest of the states lies in shells that aren't named, such as most elements' outer s, or in no orbital, as between the atoms. Most metals' empty p shells aren't projected on, so their neighbours' counts and shares take in part of that weight.", "These states are calculated without spin–orbit coupling, which would split Hf 5d."], "values": {"filled_shells": {"Hf 5d": {"electrons_per_atom": 2.3, "centre_eV": -4.88, "lower_mark_eV": -7.2, "upper_mark_eV": -0.8}, "Zr 4d": {"electrons_per_atom": 2.5, "centre_eV": -4.2, "lower_mark_eV": -7.0, "upper_mark_eV": -0.5}, "N 2p": {"electrons_per_atom": 4.1, "centre_eV": -5.55, "lower_mark_eV": -7.1, "upper_mark_eV": -3.8}}, "states_at_the_fermi_level_per_eV_per_atom": 0.3, "mean_states_per_eV_per_atom_in_ranges_from_the_fermi_level": {"−1.5 to 0 eV": 0.23, "−0.3 to 0 eV": 0.29, "0 to 0.3 eV": 0.32, "0 to 1.5 eV": 0.36}, "shares_at_the_fermi_level_percent": {"Zr 4d": 58, "Hf 5d": 21, "N 2p": 17, "the rest": 4}, "states_at_the_fermi_level_per_eV_per_atom_of_its_element": {"Hf 5d": 0.34, "Zr 4d": 0.56, "N 2p": 0.1}}, "structure": {"cell": {"a": 6.449, "c": 15.844}, "sites": [["Hf", "9d", 0.5, 0, 0.5], ["Zr", "3a", 0, 0, 0], ["Zr", "3b", 0, 0, 0.5], ["Zr", "9e", 0.5, 0, 0], ["N", "6c", 0, 0, 0.2462], ["N", "18h", 0.1641, 0.8359, 0.0859]], "relaxed_in": "r²SCAN", "starting_structure": "a calculated one from the Alexandria database"}, "ground_state": {"method": "r²SCAN", "program": "our DFT code", "energy_above_hull_meV_per_atom": 41, "magnetic_order": "none"}, "notes_on_the_results": {"notes": ["Within 1.5 eV of the Fermi level the density of states, per eV and atom and averaged over about 0.1 eV, is highest (0.40) at the upper end of that range. Within 1.5 eV of the Fermi level it is lowest (0.16) at the lower end of that range."]}, "run_times": {"this_property": ["Our DFT code, r²SCAN single point with density of states (16 atoms, 7×7×7 k-mesh, 13×13×13 k-mesh for the density of states): 34 s on 16 vCPUs (AMD EPYC)."]}}